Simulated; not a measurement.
{"formula": "Sc4Ge2C", "space_group": "I4/mmm", "property": "optical response and colour of a metal", "method": {"name": "r²SCAN", "program": "dft", "known_error": "In our tests on 21 metals, its reflectance near 633 nm missed the measured one by 4 percentage points in the median, but by 19 to 28 in copper, TiN and AuAl₂, and in an earlier test by 38 in VN."}, "notes": ["The spectrum is that of independent particles, without local fields or spin–orbit coupling. The free electrons' damping isn't calculated, but taken as 0.1 eV. The transitions between bands are smeared by 0.1 eV, and their lifetimes, which would smooth peaks and dips, are left out.", "A reflectance is a flat surface's at normal incidence, and the colour is that of its mirror reflection in daylight. They and ε are means over polarisations. The film is free-standing and has that mean ε, and the sunlight is AM1.5G. The sphere is far smaller than the wavelength, and a value for a range is a mean over photon energy. The dip is the lowest clear local minimum from 390 to 750 nm, and its place is only rough."], "caution": "Some of these results are doubtful; see the notes after them.", "structure": {"cell": {"a": 4.329, "c": 14.18}, "sites": [["Sc", "4c", 0, 0.5, 0], ["Sc", "4e", 0, 0, 0.1638], ["Ge", "4e", 0, 0, 0.3605], ["C", "2a", 0, 0, 0]], "relaxed_in": "r²SCAN", "starting_structure": "a calculated one from the Open Quantum Materials Database"}, "values": {"unscreened_plasma_energy_of_free_electrons_eV": null, "polarisation_of_plasmon_and_onset": "none, as they are those of the mean ε", "lowest_plasmon_eV": null, "interband_onset_eV": null, "reflectance_percent": {"450 nm": 43, "550 nm": 48, "633 nm": 49, "650 nm": 49}, "permittivity_at_633_nm": {"ε1": 7.7, "ε2": 19}, "dip_in_reflectance": {"wavelength_nm": 400, "reflectance_percent": 39}, "interband_ε2": {"0.5 eV": 21, "0.75 eV": 24, "1 eV": 18, "1.25 eV": 16, "1.5 eV": 17, "2 eV": 19, "3 eV": 11, "5 eV": 8.4}, "colour_CIELAB": {"L*": 75, "a*": -1, "b*": 6, "C*": 6}, "sunlight_absorbed_by_an_opaque_piece_percent": 53, "daylight_through_a_10_nm_film_percent": 25, "width_of_hyperbolic_range_eV": 0.0, "absorption_of_a_small_sphere_in_water_um2_per_um3": {"400 to 700 nm": 14, "700 to 1350 nm": 4.2}, "mean_interband_ε2_from_800_to_2500_nm": 19}, "ground_state": {"method": "r²SCAN", "program": "dft", "energy_above_hull_meV_per_atom": 0, "magnetic_order": "none"}, "notes_on_the_results": {"notes": ["In this method it is a semimetal, whose few free carriers depend on how the Fermi level is smeared. Their plasma energy comes out about 1.3 eV (1.2 across c and 1.5 along c), which is too rough to count as a value, and the plasmon gets none either.", "Up to 8 eV, the mean ε₂ of the transitions between bands has local peaks of 26 at 0.7 eV, 20 at 1.9 eV and 16 at 3.6 eV. It is already over 1 at 0.3 eV, the lowest energy that is looked at, so no onset is given.", "The absorption of a small sphere of it in water has no strong, clear peak between 0.5 and 5 eV, but rises to 52 μm² per μm³ by 5 eV. The sphere's plasmon needs ε₁ near −3.5 and a small ε₂.", "From 4.75 eV to 5.80 eV, ε₁ is negative for one polarisation and positive for another, and that is the widest of several such stretches. But to count as hyperbolic it has to be larger in size than ε₂ in both, and no such range is 0.05 eV wide. Within that stretch it comes nearest at 5.25 eV, where ε is −2.3 + 9.9i across c and 2.0 + 8.9i along c."]}, "run_times": {"this_property": ["r²SCAN single point with independent-particle optics (7 atoms, 512 k-points, 59 empty bands): 8.1 min on 4 vCPUs (AMD EPYC)."]}}